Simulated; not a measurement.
{"film": "amorphous InGaZnO₄", "defect": "one H in an oxygen vacancy", "method": "Plane-wave PAW DFT in VASP 6.6.1, with the potentials In_d, Ga_d_GW, Zn, O and H, at 450 eV, in a periodic amorphous cell of about 72 metal atoms, made self-consistent at the one k-point (¼, ¼, ¼). Each run begins with a rough one in PBEsol, which in a charged cell gives a BRMIX warning, as it starts from neutral atoms. Every run is a single point at a structure that r²SCAN relaxed in our DFT code, in a cell that a learned potential had quenched. A defect's structure is a minimum from a search about one site. It needn't be the lowest there, nor its charge the stable one. The cell has one defect for about 100 O, and a uniform background cancels any charge. Its O are matched to the perfect film's by the least movement, which also names any vacant site, and a distance from the defect is from the nearest of that site and its H. r²SCAN and LAK are meta-GGAs, and HSE06 is a screened hybrid. A shift is a core electron's binding energy, as XPS sees it, less its element's mean in the perfect cell. An initial-state shift has no hole, and is that of the depth of r²SCAN's 1s level, for the metals too. A shift with the hole comes from the cost in total energy of taking an electron from one atom's O 1s, In 3d, Ga 2p or Zn 2p shell and out of the cell, while the valence electrons relax, without spin, and the atoms and the other core electrons are held. That cost less the 1s level's depth is set against its mean over eight O, or two atoms of that metal, drawn at random from the perfect cell, and the difference is added to the initial-state shift. A defect's cell is aligned with the perfect one on the levels of the half of the atoms that lie furthest from the defect. The atoms described are any hydroxyl's O, the nearest metal to any H on metal and, where electrons are trapped, the nearby metal or pair of metals whose spheres gain most s electrons in r²SCAN. Beside an H, those must also match the metals that hold the electrons in our DFT code. If that leaves no O or no metal, the most changed one is added, which is that within 4 Å whose 1s level the defect moves most, up or down. In, Ga and Zn count as bonded to O within 2.65, 2.35 and 2.5 Å, and to H within 2.45, 2.2 and 2.25, and H to O within 1.3.", "film's_making": "The film is modelled by 8 cubic, periodic and stoichiometric cells of 168 atoms, with no surface and no hydrogen of their own. A learned potential cooled each from a melt, at 10 K/ps from 1,900 to 700 K, at no pressure. r²SCAN relaxed the cells to zero pressure, though a cube keeps a shear stress of about 1 GPa, and aged them: it put a vacancy (neutral, and +2) or a proton at each O, or a hydride beside each metal atom, relaxed, undid that and relaxed again, and kept any form that was over 0.04 eV lower with no O–O or metal–metal bond. A wider search can still find lower ones. A sputtered or ALD film isn't made so, and its structure may differ.", "known_errors": "An initial-state shift can have the wrong sign beside a defect: in our first 450 or so defects, r²SCAN's hole added 0.4 to 1.0 eV at a hydroxyl, and took 0.3 to 1.0 eV from a metal with trapped electrons, 0.2 ± 0.1 from a hydride's metal and 0.1 ± 0.2 from an O beside a vacancy. Beside a charged defect that was alone, with no free carriers, the shifts would be roughly 0.2 eV higher for each positive charge and lower for each negative one, which can be 100% of them, and that isn't added. The few drawn atoms leave the zero of the shifts with a hole unsure by about 0.04 eV, or 8% of a shift of 0.5 eV. In five defects' cells, a cutoff of 600 eV or four k-points moved r²SCAN's shifts by at most 0.01 eV, or 2% of their mean size. Between gases, such shifts were within about 5% of those of PySCF with all electrons, though each metal had only two or three gases. No larger cell was tried, and no second code has repeated a film.", "lab_check": "Against hydroxyls' measured O 1s shifts in eight crystalline hydroxides and oxyhydroxides, r²SCAN's were 14% (0.16 eV) off on average, mostly too small, which passes our bar of 25%. LAK's and HSE06's were 12% off. In amorphous InGaZnO₄, ZnGa₂O₄ and ZnAl₂O₄, seven separations of O 1s from a metal's line, less the same in that metal's own oxide, were 92% (0.23 eV) off in r²SCAN, which misses that bar, though the sources themselves scatter by 0.1 to 0.3 eV. The shifts of metal–metal bonds in GaSe and InSe had the right sign and were 33% too small, but are too few for a test. No shift at a vacancy or a hydride was checked.", "series": "XPS shifts: single H atoms in oxygen vacancies in amorphous InGaZnO₄", "cell": {"name": "cell 2, site 83", "atoms_with_no_defect": "In24 Ga24 Zn24 O96", "side_Å": 12.93, "film's_density_g/cm³": 5.84}, "charge": "−1", "hydrogen_is": "H on metal", "metals_about_the_vacant_site_in_the_perfect_film": "InGaZn2", "atoms_within_4_Å_of_the_defect_or_described_below,_by_their_numbers_in_this_cell,_xyz_in_Å": "the vacant site: 0.99 -0.02 -0.60; H 167: 0.00 0.00 0.00; Ga 42: 0.48 1.08 1.00; In 2: 1.93 -1.81 -0.26; Zn 50: 2.88 0.14 -1.83; Zn 63: -0.59 1.46 -1.67; O 97: -0.15 2.58 0.06; O 157: -1.61 -0.08 -2.05; O 73: 0.46 -2.22 1.32; O 129: 2.74 1.96 -1.36; O 104: 2.19 1.28 1.63; O 96: -0.28 1.03 2.67; O 154: -1.91 -2.40 -0.58; O 144: -2.39 -1.02 1.85; Ga 34: -3.13 -1.16 0.17; O 110: 0.45 1.46 -3.55; O 124: 3.22 -1.28 1.69; O 164: 0.88 -3.27 -1.79; Zn 57: -2.19 0.69 2.60; Ga 27: -1.05 -3.20 0.85; In 19: -1.07 -2.21 -2.51; O 103: 4.49 -0.74 -1.07; O 109: 0.40 -1.52 -3.89; In 12: 3.56 2.48 0.52; O 78: 3.35 -0.90 -3.48; In 23: 2.13 -2.57 -3.32; O 158: -3.92 0.45 -0.23", "about_this_form": ["A wider search in r²SCAN has since found a lower form at this site and charge.", "In r²SCAN this form's highest filled level lies over the conduction edge or within 0.3 eV of it, so in a larger cell the band may take its electrons.", "Its H is bonded as at charge +1, and metals nearby trap the two further electrons. Except in Ga-rich films with no In, such forms nearly always lie over their site's form at +1 in HSE06, even with the Fermi level at the conduction edge."], "atoms": [{"line": "O 1s of atom 103", "is": "the most changed O within 4 Å", "neighbours_(and_how_many_O_each_metal_has)": "Ga at 1.79 Å (4 O), Zn at 1.98 Å (3 O), In at 2.11 Å (6 O)", "from_the_defect_Å": 3.61, "in_the_perfect_film": "Ga at 1.84 Å (4 O), Zn at 2.12 Å (4 O), In at 2.16 Å (6 O), In at 2.30 Å (6 O)", "moved_from_there_Å": 0.83, "initial-state_shift_in_r²SCAN_eV": -0.8, "of_which_the_change_from_the_perfect_film_eV": -0.67, "shift_with_the_hole_eV": {"r²SCAN": -0.75, "LAK": -0.78, "HSE06": -0.82}}, {"line": "Ga 2p of atom 42", "is": "the nearest metal to an H on metal", "neighbours": "O at 1.83, 1.83 and 1.88 Å; H at 1.55 Å; nearest metal Zn at 2.90 Å", "from_the_defect_Å": 1.55, "in_the_perfect_film": "O at 1.85, 1.85, 1.85 and 1.86 Å; nearest metal Zn at 2.82 Å", "moved_from_there_Å": 0.27, "initial-state_shift_in_r²SCAN_eV": 0.07, "of_which_the_change_from_the_perfect_film_eV": -0.14, "shift_with_the_hole_eV": {"r²SCAN": -0.13, "LAK": -0.14, "HSE06": -0.17}}, {"line": "In 3d of atom 2", "is": "a metal with a share of the trapped electrons", "neighbours": "O at 2.19, 2.33, 2.37 and 2.40 Å; nearest metal Zn at 2.68 Å", "from_the_defect_Å": 2.04, "in_the_perfect_film": "O at 2.16, 2.16, 2.17, 2.21, 2.22 and 2.23 Å; nearest metal Zn at 3.10 Å", "moved_from_there_Å": 0.16, "s_electrons_gained_in_r²SCAN": 0.29, "initial-state_shift_in_r²SCAN_eV": 0.23, "of_which_the_change_from_the_perfect_film_eV": 0.09, "shift_with_the_hole_eV": {"r²SCAN": -0.4, "LAK": -0.37, "HSE06": -0.47}}, {"line": "Zn 2p of atom 50", "is": "a metal with a share of the trapped electrons", "neighbours": "O at 1.89, 1.98 and 2.00 Å; nearest metal In at 2.68 Å", "from_the_defect_Å": 2.27, "in_the_perfect_film": "O at 1.87, 1.99, 2.12 and 2.19 Å; nearest metal In at 3.10 Å", "moved_from_there_Å": 0.56, "s_electrons_gained_in_r²SCAN": 0.06, "initial-state_shift_in_r²SCAN_eV": 0.24, "of_which_the_change_from_the_perfect_film_eV": 0.0, "shift_with_the_hole_eV": {"r²SCAN": -0.49, "LAK": -0.59, "HSE06": -0.54}}], "other_atoms_within_4_Å": {"columns": "the atom (and its neighbours), its distance from the defect in Å, its initial-state shift in r²SCAN, and the change in that from the perfect film, in eV", "rows": ["Zn 63 (4 O, was 5 O) 2.30 0.52 0.48", "O 97 (InGaZn2) 2.58 0.45 0.10", "O 157 (In2Zn) 2.61 -0.36 0.05", "O 73 (InGa2) 2.62 0.25 0.00", "O 129 (In2Zn, was In3Zn) 2.75 -0.46 -0.06", "O 104 (InGa2, was InGa2Zn) 2.85 0.15 -0.25", "O 96 (Ga2Zn) 2.87 -0.02 -0.22", "O 154 (InGa2) 3.12 0.16 0.07", "O 144 (InGaZn) 3.19 -0.52 0.07", "Ga 34 (4 O) 3.34 -0.15 0.09", "O 110 (Ga2Zn) 3.35 -0.28 -0.26", "O 124 (InGa3, was InGa2) 3.44 0.21 0.37", "O 164 (In4) 3.46 0.09 -0.33", "Zn 57 (4 O) 3.47 -0.29 0.04", "Ga 27 (4 O) 3.48 0.00 0.02", "In 19 (6 O) 3.51 -0.05 0.09", "O 109 (In2Ga) 3.67 -0.18 -0.18", "In 12 (6 O) 3.76 -0.54 -0.28", "O 78 (In2Zn2) 3.82 -0.22 -0.42", "In 23 (5 O) 3.90 -0.16 -0.32", "O 158 (GaZn2) 3.96 -0.24 -0.03"]}, "initial-state_shifts_in_r²SCAN_of_the_cell's_95_O": {"mean_change_from_the_perfect_film_of_the_15_within_4_Å_eV": -0.12, "greatest_eV": {"here": 0.84, "at_the_same_sites_in_the_perfect_film": 0.64}, "number_over_+0.8_eV": {"here": 1, "at_the_same_sites_in_the_perfect_film": 0}}, "rough_addition_to_the_shifts_beside_the_defect_if_it_were_alone,_with_no_background_or_free_carriers,_as_a_point_charge_in_the_film's_calculated_static_permittivity_eV": -0.2, "mean_seconds_for_one_hole_on_16_vCPUs,_with_the_last_two_starting_from_r²SCAN's_orbitals": {"the start in PBEsol": 255, "r²SCAN": 464, "LAK": 587, "HSE06": 3249}, "run_times": ["r²SCAN ground state, with core levels and field gradients, in VASP, 2 runs (168 atoms): 873 to 1,333 s each on 16 vCPUs (AMD EPYC).", "single points with a core hole in r²SCAN, then LAK, then HSE06, in VASP, 4 runs (168 atoms): 3,514 to 5,404 s each on 16 vCPUs (AMD EPYC, Intel Xeon).", "LAK ground state, with core levels and field gradients, in VASP (168 atoms): 1,099 s on 16 vCPUs (AMD EPYC).", "HSE06 ground state, with core levels and field gradients, in VASP (168 atoms): 2,430 s on 16 vCPUs (AMD EPYC)."]}